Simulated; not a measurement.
{"formula": "BaGeO3", "space_group": "C2/c", "property": "point defect", "of": {"defect": "Nd on Ba's site", "site": ["Ba", "8f", 0.0869, 0.2404, 0.4993]}, "method": {"name": "r²SCAN supercell at one k-point, searched from several starting structures in PBEsol, relaxed in VASP, given its energies by single points in our DFT code, corrected for its size, and set against HSE06's band edges, with the 4f electrons of Nd held in the core, as many as Nd³⁺ has", "program": "VASP 6.6.1 for the supercells' structures, with our DFT code for their energies, our DFT code for the band edges and the permittivity, and pydefect 0.10.1 for the correction", "known_error": "This sort of defect wasn't checked systematically, but donors' levels deeper than 0.1 eV were 0.4 eV from measured ones on average, and anion vacancies' 0.6 eV; any level at which the 4f shell of Nd gains or loses an electron is missing, and so is any charge that needs one; formation energies were 0.5 eV off for Schottky and Frenkel pairs, nearly all in halides, and a like calculation of neutral oxygen vacancies was 0.8 eV off. All those tests but the oxygen vacancies' had VASP's energies for the supercells, and not our DFT code's. The cells weren't relaxed again in our DFT code, which would usually change the energies only slightly."}, "notes": ["Charges from +1 to −1 were calculated, in a supercell of 90 atoms whose images lie 11.7 Å apart. There, at one mean-value k-point, away from Γ, VASP relaxed twelve defect structures with PBEsol, and then, with r²SCAN, the best at each charge that the defect held. A relaxation stops, often at its first step in the second functional, once it is predicted to gain under 4 meV more in the first or 8 meV in the second, and that gain is counted. One that runs out of steps may have up to 50 meV left. The size correction (after Kumagai and Oba) uses a static permittivity of 7.2 to 8.8 by axis. Of two sites it is on the one that is lowest at a charge of +1, by 0.02 eV in PBEsol. Its other charges were started only there, and on another site its levels may differ.", "The remaining notes are on the crystal's structure and ground state.", "The gap in r²SCAN is typically 20 to 30% too narrow, by our tests."], "caution": "Some of these results are doubtful; see the notes after them.", "structure": {"cell": {"a": 13.221, "b": 7.651, "c": 11.681, "beta": 111.69}, "sites": [["Ba", "4c", 0.25, 0.25, 0], ["Ba", "8f", 0.0869, 0.2404, 0.4993], ["Ge", "4e", 0, 0.8319, 0.25], ["Ge", "8f", 0.1243, 0.4577, 0.2468], ["O", "4e", 0, 0.3635, 0.25], ["O", "8f", 0.0479, 0.069, 0.8919], ["O", "8f", 0.1093, 0.3078, 0.7484], ["O", "8f", 0.1253, 0.409, 0.1037], ["O", "8f", 0.2212, 0.4085, 0.3885]], "relaxed_in": "r²SCAN", "starting_structure": "a calculated one from the Alexandria database"}, "values": {"host_band_gap_eV": 5.42, "stable_charges": null, "transition_levels": [{"charges": "+1/0", "above_valence_band_eV": null, "below_conduction_band_eV": null}, {"charges": "0/-1", "above_valence_band_eV": null, "below_conduction_band_eV": null}], "formation_energy_with_fermi_level_at_valence_band_top_eV": {"+1": -2.93, "0": null, "-1": 6.29}, "formation_energy_with_fermi_level_in_mid_gap_eV": -0.22, "growth_for_these_energies": {"favours_the_defect": "most", "chemical_potentials_from_elements_at_0_K_eV": {"Nd": -4.95, "Ba": -3.69}, "in_equilibrium_with": ["elemental Ge", "solid Nd₂GeO₅ from the Materials Project", "solid Nd₂Ge₂O₇ (structure by analogy)"]}, "unpaired_electrons_outside_4f_shells": {"+1": 0, "0": 1, "-1": 0}}, "ground_state": {"method": "r²SCAN", "program": "our DFT code", "energy_above_hull_meV_per_atom": 0, "magnetic_order": "none"}, "notes_on_the_results": {"notes": ["Aligned by the mean electrostatic potential, HSE06's valence-band top lies 0.79 eV below r²SCAN's, and its conduction-band bottom 0.38 eV above r²SCAN's, whose gap is 4.25 eV with the supercell's settings. Unless it is said below, a deep level stays put while those edges move, so its depth changes by that edge's shift.", "The formation energies and levels are from single points in our DFT code with r²SCAN, at the same k-point, on the structures that VASP relaxed: the perfect cell's and the defect's at charges of +1, 0 and −1, and also as the trapped electron distorts it. The elements' energies are our DFT code's too, as the chemical potentials are. The structures, the spins, the orbitals that decide which states count and the relaxation that follows a capture are VASP's. So are r²SCAN's own gap and band edges above. Our DFT code holds the 4f electrons of Nd in the core too, with an f projector that was set by agreement with VASP.", "The charges' crossing (+1/−1) lies 4.61 eV above the valence-band top.", "At a charge of +1, it has 8 O at 2.41 to 2.71 Å, where Ba had 8 O at 2.64 to 2.91 Å. At a charge of −1, it has 8 O at 2.14 to 2.84 Å, where Ba had 8 O at 2.64 to 2.91 Å, and one O atom has moved 1.2 Å off its site. At a charge of 0 the defect has the localised electron. 35% of its orbital is on one Ge, with 49% in all on two O nearby. The Ge's 4 bonds to O, of 1.73 to 1.82 Å, lengthen by between 0.09 and 0.18 Å. The Ge moves 0.32 Å relative to those neighbours.", "The following capture's numbers are only for information, and aren't settled, since the energy of one of its two charges isn't. At a charge of 0 the defect can capture a hole from the valence-band top, which frees 4.40 eV. The atoms then move, by 4.2 amu^½ Å in mass-weighted distance, and give 2.13 eV to phonons, so the emission peaks at 2.27 eV. Of that relaxation, 0.34 eV is the correction for the cell's size, mostly for the ions' polarisation beyond it. The motion and its forces are only those within the cell. By the forces that set off that motion, the phonons' mean energy is 52 meV, and so the Huang–Rhys factor is 41. That makes the band 0.78 eV wide at half its height in the cold, and 0.90 eV at 300 K. The two states' parabolas cross 0.60 eV up, which is the classical barrier to capture without light. Any error in HSE06's gap passes into these energies.", "The 4f electrons of Nd are held in the core, so any band edge, level or trapping that they would bring is left out. At a charge of −1 the extra electrons spread widely from each of the search's usual starting structures that settled in PBEsol, whose conduction band lies too low. So four distorted starting structures were relaxed again at a k-point where that band lies 0.49 eV higher. The lowest structure that kept those electrons localised was relaxed in r²SCAN at the usual k-point, and kept them there too.", "At a charge of 0 the electron is loosely trapped. In our tests such ones came out up to 1.1 eV deeper than in HSE06, so that charge's energy and levels aren't settled.", "These numbers aren't settled, and are only for information. The charges that came out stable are +1, 0 and −1. With the Fermi level at the valence-band top, the formation energy came out at 1.47 eV at a charge of 0. A localised carrier's energy is from an orbital of the distorted cell without it, and moves with its band edge from r²SCAN to HSE06. Counted from the valence-band top, the runs put the level (+1/0) at 4.40 eV and the level (0/−1) at 4.83 eV.", "O₂ is taken as no richer than at 1000 K and 1 bar, and all else is at 0 K. With the Fermi level less than 2.93 eV above the valence-band top its energy is below zero, so it would form until it had pushed the Fermi level back.", "Only the nearest neighbours are listed, so longer bonds may be left out. HSE06 often makes so wide a gap too narrow, by a few tenths of an eV or, in the widest, by over 2 eV, so levels may lie further from one edge or both than is given, and one just inside the true gap may be missed. The edges' error also passes into the formation energies of charged states, and of those with a shallow or localised carrier."]}, "run_times": {"this_property": ["Our DFT code, r²SCAN single point (30 atoms, 18 k-points): 13 s on 4 vCPUs (AMD EPYC).", "Our DFT code, HSE06 single point with band energies (30 atoms, 15 k-points, bands at 1 k-point): 3.1 min on 16 vCPUs (AMD EPYC).", "Our DFT code, r²SCAN single point with band energies (30 atoms, 42 k-points, bands at 4 k-points): 9 s on 16 vCPUs (AMD EPYC).", "Our DFT code, r²SCAN DFPT Γ-point phonons, permittivity and Born charges with their ground state (30 atoms, 18 k-points, further k-points of its own for the field's response): 1.8 min on 16 vCPUs (AMD EPYC).", "pydefect, finite-size charge corrections, 21 runs: 2 to 4 s each on 4 vCPUs (AMD EPYC), summing to 58 s.", "Our DFT code, r²SCAN single point, 4 runs (90 atoms, 1 k-point): from 21 s (charged cell) to 42 s (spin-polarised) on 16 vCPUs (Intel Xeon), summing to 1.8 min.", "Our DFT code, r²SCAN single point (90 atoms, 1 k-point): 82 s on 4 vCPUs (Intel Xeon).", "Our DFT code, r²SCAN single point with band energies (30 atoms, 42 k-points, bands at 13 k-points): 52 s on 4 vCPUs (Intel Xeon).", "Its runs, timed or not, include those on the perfect crystal, and any on an element, but not those behind its hull of competing phases."]}}